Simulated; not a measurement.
{"formula": "Tl2Mn3Te6", "space_group": "C2/m", "property": "relaxed structure and formation energy", "method": {"name": "r²SCAN+rVV10", "program": "our DFT code"}, "notes": ["A learned potential took the relaxation's first steps, and DFT finished it. No distortion of lower symmetry was looked for, except any that an order of spins or orbitals brings, so the crystal may be unstable against one.", "The values with spin–orbit coupling rest on a further run, with no atom moved and the spins started along c. All the others leave it out. In our tests on six compounds, our DFT code and VASP differed by 0.01 eV per atom on average in the coupling's effect on the formation energy.", "The hull is built from a list of measured and predicted phases of these elements, in the same method. Most of those were relaxed by a learned potential and then loosely by DFT, which in a few left the potential's cell as it was.", "In our tests the cohesive energies of 22 transition metals missed by 0.4 eV per atom on average, and a compound carries its elements' errors in proportion.", "Without spin–orbit coupling, which lowers free atoms of Tl, Pb, Bi and Po, the cohesive energy is too high.", "The states at the Fermi level are averaged over about 0.1 eV.", "A label such as Mn1 counts that element's sites, in the structure's order.", "The formation energy is relative to hcp Tl, antiferromagnetic δ-Mn (lower in r²SCAN+rVV10 than its usual form) and trigonal Te.", "Our list of phases has no other structure of this formula, so none was compared.", "r²SCAN+rVV10 can give a metal moments that are too large, or that the real one lacks, and can choose the wrong order."], "structure": {"cell": {"a": 6.974, "b": 12.081, "c": 8.039, "beta": 107.33}, "sites": [["Tl", "4g", 0, 0.1636, 0], ["Mn", "2c", 0, 0, 0.5], ["Mn", "4h", 0, 0.3271, 0.5], ["Te", "4i", 0.2714, 0, 0.3086], ["Te", "8j", 0.2377, 0.1647, 0.7029]], "relaxed_in": "r²SCAN+rVV10", "before_relaxation": {"source": "a calculated one from the Alexandria database", "space_group": "C2/m", "cell": {"a": 6.915, "b": 11.976, "c": 8.389, "beta": 106.26}, "sites": [["Tl", "4g", 0, 0.1644, 0], ["Mn", "2c", 0, 0, 0.5], ["Mn", "4h", 0, 0.3285, 0.5], ["Te", "4i", 0.2725, 0, 0.316], ["Te", "8j", 0.2335, 0.1653, 0.6925]]}}, "values": {"formation_energy_eV_per_atom": -0.403, "energy_above_hull_meV_per_atom": 26, "cohesive_energy_eV_per_atom": 3.14, "band_gap_eV": 0.0, "states_at_fermi_level_per_eV_per_atom": 0.39, "unenhanced_sommerfeld_coefficient_mJ_per_K2_per_mol_of_atoms": 0.93, "density_g_per_cm3": 6.88, "volume_Å3_per_atom": 29.39, "magnetic_order": "ferromagnetic", "kind_of_order_is_decided_in_this_method": true, "net_moment_μB_per_formula_unit": 11.21, "formation_energy_with_spin_orbit_eV_per_atom": -0.388, "band_gap_with_spin_orbit_eV": 0.0, "states_at_fermi_level_with_spin_orbit_per_eV_per_atom": 0.4, "dimensions_of_bonding": 3, "is_polar": false, "nearest_neighbours_Å": {"Mn–Te": 2.76, "Tl–Te": 3.28}, "neighbours": {"Tl": "6 Te (2 at 3.28 and 4 at 3.29 Å) [TlTe₆ octahedron, angles 76 to 106°]", "Mn1": "6 Te (2 at 2.77 and 4 at 2.78 Å) [MnTe₆ octahedron, angles 87 to 93°]", "Mn2": "6 Te (2 at 2.76 and 4 at 2.79 Å) [MnTe₆ octahedron, angles 83 to 94°]", "Te1": "3 Mn (1 at 2.77 and 2 at 2.79 Å) and 2 Tl at 3.29 Å", "Te2": "3 Mn (1 at 2.76, 1 at 2.78 and 1 at 2.79 Å) and 2 Tl at 3.28 and 3.29 Å"}, "shortest_distances_of_other_pairs_Å": {"Mn–Mn": 3.95, "Tl–Tl": 3.95}, "lowest_mixture_of_other_formulas": [{"formula": "TlMnTe2", "space_group": "R-3m", "share_of_atoms": 0.727, "formation_energy_eV_per_atom": -0.436, "structure_is_from": "Alexandria"}, {"formula": "MnTe2", "space_group": "P-3m1", "share_of_atoms": 0.273, "formation_energy_eV_per_atom": -0.41, "structure_is_by_analogy": true}], "energy_above_that_mixture_meV_per_atom": 26}, "notes_on_the_results": {"notes": ["Through its 6 Te, Tl shares edges with 3 Tl and 6 Mn, and corners with 6 Mn. Through its 6 Te, each Mn shares edges with 4 Tl and 6 Mn, and corners with 4 Tl.", "The MnTe₂ in the mixture lies 5 meV per atom below a measured form, which is in space group Pa-3 (COD 1011352).", "The relaxed crystal is itself among the listed phases, one from Alexandria."], "on_the_method": {"known_error": "On compounds with a large volume per atom in our tests, it missed measured formation enthalpies by 0.06 eV per atom and volumes by 1.7% on average. Its competing phases and elements may have used any of our builds. Put on one zero, their energies agreed within 0.13 meV per atom in nine of ten, but about one magnetic run in fifty ended in another state."}}, "run_times": {"relaxation_and_ground_state": ["The learned potential PET-OMat, first guess at the structure, which DFT may not use (11 atoms): 11 s on 4 vCPUs (AMD EPYC).", "Our DFT code, r²SCAN+rVV10 single point (11 atoms, 30 k-points, spin-polarised): 16 s on 4 vCPUs (AMD EPYC).", "Our DFT code, r²SCAN+rVV10 single point, 17 runs (spin-polarised): from 11 s (11 atoms, 100 k-points, light settings) to 42 s (22 atoms, 147 k-points) on 16 vCPUs, summing to 5.8 min.", "Our DFT code, r²SCAN+rVV10 relaxation (11 atoms, 135 k-points, spin-polarised, 7 steps): 32 s on 16 vCPUs (AMD EPYC).", "Our DFT code, r²SCAN+rVV10 single point with band energies (11 atoms, 294 k-points, bands at 205 k-points, spin-polarised): 44 s on 16 vCPUs (AMD EPYC).", "Our DFT code, r²SCAN+rVV10 single point with density of states (11 atoms, 80 k-points, 640-point k-mesh for the density of states, spin-polarised): 24 s on 16 vCPUs (AMD EPYC).", "Our DFT code, r²SCAN+rVV10+SOC single point with density of states (11 atoms, 80 k-points, 640-point k-mesh for the density of states): 80 s on 16 vCPUs (AMD EPYC).", "Together these used 2.4 vCPU-hours."]}}